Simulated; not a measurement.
{"formula": "LaZnAsO", "space_group": "P4/nmm", "property": "core-level binding energy in X-ray photoemission", "of": {"line": "O 1s"}, "method": {"name": "HSE06 without the valence electrons' spin–orbit coupling, with a core electron taken out of one atom in a supercell of 64 atoms, and the valence electrons relaxed (ΔSCF)", "program": "dft", "known_error": "In our tests without moments, this calculation in HSE06 missed 25 measured lines of B to Ti by 0.45 eV on average, mostly on the low side."}, "notes": ["The hole leaves the supercell charged. The DFT code adds 0.22 eV for its periodic images, with the electrons' permittivity of 7.3 to 9.6 that it gives in r²SCAN.", "Counted from the valence band's top, an energy tells as much of that top as of the atom's charge, and a spectrum that is counted from the Fermi level would lie higher.", "The energies are the calculation's own, with no measured line to set their scale. In the supercell, the DFT code's search for a lower state of the electrons was off. Satellites, vibrations and surfaces are left out."], "values": {"binding_energy_from_the_valence_band_top_eV": 528.37, "counted_from": "the valence band's top"}, "structure": {"origin_choice": 2, "cell": {"a": 4.09, "c": 9.109}, "sites": [["La", "2c", 0.25, 0.25, 0.3662], ["Zn", "2a", 0.75, 0.25, 0], ["As", "2c", 0.25, 0.25, 0.8314], ["O", "2b", 0.75, 0.25, 0.5]], "relaxed_in": "r²SCAN", "starting_structure": "a calculated one from the Materials Project"}, "ground_state": {"method": "r²SCAN", "program": "dft", "energy_above_hull_meV_per_atom": 0, "magnetic_order": "none"}, "notes_on_the_results": {"notes": ["The same calculation in plain r²SCAN gives 529.32 eV. Part of that difference is the core's own, and alike in all of the element's crystals.", "The remaining notes are on the crystal's structure and ground state.", "At its size, the gap in r²SCAN is typically 20 to 40% too narrow, by our tests, and can be under half the real one."]}, "run_times": {"this_property": ["HSE06 single point (8 atoms, 64 k-points): 9 s on 16 vCPUs (AMD EPYC).", "r²SCAN DFPT permittivity and Born charges with their ground state (8 atoms, 216 k-points, further k-points of its own for the field's response): 21 s on 16 vCPUs (AMD EPYC).", "pydefect, image-charge correction: 1 s on 4 vCPUs (Intel Xeon).", "HSE06 ΔSCF core-level binding energy from a ground state and a spin-polarised core-hole run (64 atoms, 2×2×2 k-mesh): 59 min on 32 vCPUs (Intel Xeon).", "r²SCAN single point (8 atoms, 64 k-points): 3 s on 4 vCPUs (AMD EPYC).", "r²SCAN ΔSCF core-level binding energy from a ground state and a spin-polarised core-hole run (64 atoms, 2×2×2 k-mesh): 49 s on 16 vCPUs (AMD EPYC).", "Together these used 32 vCPU-hours."]}}